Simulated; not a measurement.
{"formula": "SnGe7Te8", "space_group": "R3m", "property": "point defect", "of": {"defect": "Fe on Ge's site", "site": ["Ge", "3a", 0, 0, 0.4979]}, "method": {"name": "HSE06 supercell at one k-point, with the atoms held where r²SCAN+rVV10 left them after a search in PBEsol, and corrected for its size", "program": "VASP 6.6.1, with our DFT code for the band gap and the permittivities, and pydefect 0.10.1 for the correction", "known_error": "Twelve levels of V to Ni in five semiconductors, none an oxide or halide, lay 0.2 eV too near the valence band on average and up to 0.75."}, "notes": ["Where Fe has a partly filled d or f shell, its levels are less sure, since its structures and spins are r²SCAN's, and a hybrid too can misplace such a shell.", "An electron that might trap itself beside it wasn't sought. Only the nearest neighbours are listed, so longer bonds may be left out.", "The remaining notes are on the crystal's structure and ground state.", "The ground state's two gaps alone don't show whether spin–orbit coupling has inverted the bands."], "caution": "Some of these results are doubtful; see the notes after them.", "structure": {"cell": {"a": 8.415, "c": 21.837}, "sites": [["Sn", "3a", 0, 0, 0], ["Ge", "3a", 0, 0, 0.4979], ["Ge", "9b", 0.1672, 0.8328, 0.3267], ["Ge", "9b", 0.1662, 0.8338, 0.8279], ["Te", "3a", 0, 0, 0.2611], ["Te", "3a", 0, 0, 0.7614], ["Te", "9b", 0.1619, 0.8381, 0.5923], ["Te", "9b", 0.1685, 0.8315, 0.0964]], "relaxed_in": "r²SCAN+rVV10", "starting_structure": "an ordered model of a disordered alloy, made by putting other elements into a structure from the Materials Project or the Crystallography Open Database and relaxing it with the learned potential PET-OMat"}, "values": {"host_band_gap_eV": 0.56, "stable_charges": [0], "transition_levels": []}, "ground_state": {"method": "r²SCAN+rVV10", "program": "our DFT code", "energy_above_hull_meV_per_atom": 30, "magnetic_order": "none"}, "notes_on_the_results": {"notes": ["Charges from +2 to −4 were calculated, in a supercell of 64 atoms whose images lie 12.1 Å apart. There, at one mean-value k-point, away from Γ, VASP relaxed 37 defect structures with PBEsol, and then, with r²SCAN+rVV10, the best at each charge that the defect held. A relaxation stops, often at its first step in the second functional, once it is predicted to gain under 4 meV more in the first or 8 meV in the second, and that gain is counted. One that runs out of steps may have up to 50 meV left. The size correction (after Kumagai and Oba) uses a static permittivity of 34 to 93 by axis, from our DFT code's perturbation theory with r²SCAN. That functional gives this crystal a direct gap of only 0.38 eV, so the permittivity is a rough one, from a coarse k-mesh that avoids the points of high symmetry. Of three sites it is on the one that is lowest at a charge of 0, by 0.29 and 0.36 eV in PBEsol. Its other charges were started only there, and on another site its levels may differ.", "VASP then ran HSE06 on two of the defect's structures and on the perfect cell, with the atoms held. Those are the states that were stable in r²SCAN or might become so, and the hybrid hasn't tested any other charge. The valence-band top is the perfect cell's highest level, moved by r²SCAN's step from its k-point to the true top, and the gap of 0.6 eV is HSE06's by our DFT code. These values leave out spin–orbit coupling, which narrows the ground state's gap by 0.02 eV.", "The defect is neutral at every Fermi level, with no level found in the gap. No positive state was found to be stable in the gap. No negative state was found to be stable in the gap (though the crossing (0/−1) lies only 0.20 eV inside the conduction band).", "Counting from the valence-band top, the study from r²SCAN+rVV10's energies, in the same gap, has (0/−1) at 0.45 eV.", "At a charge of 0, with four unpaired electrons and 94% of the atoms' spin on one Fe, it has 6 Te at 2.79 to 3.02 Å, where Ge had 6 Te at 2.83 to 3.13 Å.", "The remaining notes are on the crystal's structure and ground state.", "In r²SCAN+rVV10, a gap as narrow as this crystal's is often half the real one, or less."]}, "run_times": {"this_property": ["Our DFT code, r²SCAN single point, 2 runs (16 atoms): 9 s (3×3×3 k-mesh) and 27 s (108 k-points) on 4 vCPUs (Intel Xeon 6975P-C).", "Our DFT code, r²SCAN single point with band energies, 4 runs (16 atoms): from 13 s (4×4×4 k-mesh, bands at 3 k-points) to 1.9 min (4×4×4 k-mesh, bands at 50 k-points) on 4 vCPUs, summing to 3.2 min.", "Our DFT code, HSE06 single point with band energies (16 atoms, 50 k-points, bands at 3 k-points): 4.4 min on 16 vCPUs (AMD EPYC).", "Our DFT code, r²SCAN DFPT permittivity and Born charges with their ground state (16 atoms, 25 k-points): 4.3 min on 16 vCPUs (AMD EPYC).", "Our DFT code, r²SCAN DFPT Γ-point phonons with their ground state (16 atoms, 25 k-points): 29 min on 16 vCPUs (AMD EPYC).", "pydefect, finite-size charge corrections, 38 runs: 2 to 3 s each on 4 vCPUs, summing to 90 s.", "Its runs, timed or not, include those on the perfect crystal, and the semilocal search for the defect's structures."]}}